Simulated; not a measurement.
{"formula": "Gd2PoS2", "space_group": "P-3m1", "property": "magnetocrystalline anisotropy and orbital moments", "method": {"name": "r²SCAN with spin–orbit coupling, in the projected form, by second variation, and then self-consistently", "program": "dft", "known_error": "On insulators of Gd and Eu in our tests, the results that passed our checks missed the measured anisotropy by up to 0.4 meV for each such atom. r²SCAN has no unique form for spins that can tilt. On 60 random magnets with small cells, in the DFT code but with older PAW data and coarser k-meshes, the spin–orbit part in its multicollinear form, which we trust less, differed from the projected form's by a median of 21%, and had the other sign for 6."}, "notes": ["A half-filled f shell has next to no orbital moment, so its own anisotropy is small. In our tests on gadolinium and on compounds of it and of europium, the results that passed our checks missed the measured anisotropy by up to 0.4 meV for each such atom in insulators, in r²SCAN, and by up to 1.8 in metals, in PBEsol.", "The anisotropy is for 0 K, and includes the dipolar energy. We haven't tested the orbital moments against measurements.", "The remaining notes are on the crystal's structure and ground state.", "Nearly all the compounds of Po from which the hull is built are copies of like elements' compounds, so a missing competing phase is likelier than usual.", "Without spin–orbit coupling, the gap in r²SCAN+rVV10 of a compound of Pb, Bi or Po can be far wider than the real one, as it is in PbTe and Bi₂Te₃.", "With spin–orbit coupling a gap in r²SCAN+rVV10 is usually too narrow, so it needn't be nearer the real one than the gap without.", "r²SCAN+rVV10 can choose the wrong magnetic order, or give one to a crystal that really has none."], "values": {"anisotropy_constant_MJ_per_m3": 0.22, "anisotropy_energy_meV_per_magnetic_atom": 0.096, "easy_axis": "[−0.03 −0.05 1]", "hard_axis": "[0.50 1 0.01]", "direction_is_clear_of_the_known_error": false, "orbital_moments_μB": {"spins along [−0.03 −0.05 1]": {"Gd": 0.024}, "spins along a": {"Gd": 0.022}}}, "structure": {"cell": {"a": 4.543, "c": 7.745}, "sites": [["Gd", "2d", "1/3", "2/3", 0.2738], ["Po", "1a", 0, 0, 0], ["S", "2d", "1/3", "2/3", 0.6343]], "relaxed_in": "r²SCAN+rVV10", "starting_structure": "a guess, made by putting other elements into another crystal's structure, with its cell estimated from like compounds, by learned potentials and a fit to DFT's volumes"}, "ground_state": {"method": "r²SCAN+rVV10", "program": "dft", "energy_above_hull_meV_per_atom": 0, "magnetic_order": "antiferromagnetic"}, "notes_on_the_results": {"notes": ["In the calculated order, spins are opposed in 1/3 of the Gd–Gd pairs at 4.38 Å and in 2/3 at 4.54 Å. The real crystal's pattern can be another.", "Spin–orbit coupling is added to the collinear state by second variation, and then self-consistently. In r²SCAN the spin moments within atomic spheres are Gd ±6.97 μB. Without spin–orbit coupling, and on a rough k-mesh, the gap is about 1.7 eV. With the coupling, the narrowest in the self-consistent runs is 1.13 eV.", "The easiest direction comes out as [−0.03 −0.05 1]. Spins along a cost 0.096 meV per magnetic atom more, and along [0.50 1 0.01], the hardest, 0.284. The barrier between the first two is K = 0.221 MJ/m³, to within about 0.008 from the k-points and their smearing. K is less than semilocal functionals can miss by for half-filled f shells, so which direction is easier isn't settled. The order has less symmetry than the crystal, and this is for the domain whose spins are reversed by the shortest step along [110] and kept by that along a.", "In meV per magnetic atom, the energy along a less that along [−0.03 −0.05 1] is made of +0.111 from spin–orbit coupling in second variation, +0.004 from making it self-consistent and −0.019 from the dipolar fields between the atoms (without a sample's shape). Half the change in each element's spin–orbit energy is Gd +0.064, Po +0.149, S −0.002. That splits what two elements cause together equally between them, and would add up to the first part if second order were exact. Here the shares add up to +0.210, which is far from it, so they are at best a rough guide to which element causes the anisotropy.", "Orbital moments are means over a site's atoms, projected on orthogonalised (Löwdin) atomic orbitals, in second variation, and positive where parallel to the atom's spin.", "The dipolar part is summed over the spin density of the run without spin–orbit coupling. It leaves out each atom's field on itself, taking an atom to be all the points that lie nearest to it. With touching spheres as the atoms, it would be −0.018 meV per magnetic atom, in place of −0.019.", "In its projected form, r²SCAN sees the spin density only along the direction that is being tested, so a tilt of the spins away from that direction has no exchange field.", "The finest k-mesh has 1,215 points, with a smearing of 0.05 eV. The directions are compared by their free energies at that smearing. The PAW data and the cutoff, of 429 eV, are the defaults of the DFT code."]}, "run_times": {"this_property": ["r²SCAN single point (10 atoms, 45 k-points, spin-polarised): 3 s on 16 vCPUs (Intel Xeon).", "NumPy and SciPy, dipolar sum over the spin density: 1 s on 16 vCPUs (Intel Xeon).", "r²SCAN single point with force-theorem magnetic anisotropy, continued from the converged state, 2 runs (10 atoms, 45 k-points, spin-polarised): 37 s (360-point k-mesh for the non-self-consistent bands) and 91 s (1,215-point k-mesh for the non-self-consistent bands) on 16 vCPUs (Intel Xeon).", "r²SCAN+SOC single point, 4 runs (10 atoms, 360 k-points, non-collinear): 64 to 77 s each on 16 vCPUs (Intel Xeon), summing to 4.6 min.", "Together these used 1.8 vCPU-hours."]}}